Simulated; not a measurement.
{"formula": "KVO2(SO4)", "space_group": "P2_12_12_1", "property": "refractive index and optical absorption", "method": {"name": "r²SCAN by independent particles, moved to HSE06's gap, without excitons, local fields, phonons or spin–orbit coupling", "program": "dft", "known_error": "In our tests on 54 crystals with direct gaps over 1.2 eV, it missed the refractive index measured below the gap by 3% on average, while Abbe numbers were about a quarter too high, and absorption near the edge was often only half the measured."}, "notes": ["The onsets share the error of HSE06's gap. In our tests on 25 oxides of early transition metals to which it gave 2 to 4 eV, HSE06 missed the measured gap, mostly an edge of absorption, by 0.4 eV on average, and was usually too wide.", "The remaining notes are on the crystal's structure and ground state.", "In our tests on thirteen oxides of pentavalent V, the gap in r²SCAN was from 13% narrower than the measured one to 30% wider, and more often wider."], "structure": {"cell": {"a": 5.437, "b": 8.322, "c": 11.09}, "sites": [["K", "4a", 0.0286, 0.1911, 0.1388], ["V", "4a", 0.034, 0.6545, 0.9382], ["S", "4a", 0.0343, 0.0509, 0.7892], ["O", "4a", 0.0103, 0.9897, 0.4935], ["O", "4a", 0.0124, 0.1484, 0.8964], ["O", "4a", 0.1138, 0.8869, 0.8105], ["O", "4a", 0.1639, 0.2895, 0.49], ["O", "4a", 0.2, 0.5576, 0.7852], ["O", "4a", 0.2111, 0.1268, 0.6984]], "relaxed_in": "r²SCAN", "starting_structure": "a calculated one from the Materials Project"}, "values": {"refractive_index_at_long_wavelengths": 1.83, "electronic_permittivity": 3.34, "refractive_index_at_589_nm": 1.88, "refractive_index_at_589_nm_by_polarisation": {"along a": 1.91, "along b": 1.92, "along c": 1.82}, "birefringence_at_long_wavelengths": 0.092, "birefringence_at_589_nm": 0.102, "abbe_number": 18, "onset_of_direct_absorption_at_1_per_μm_eV": 3.3, "onset_above_band_gap_eV": 0.04, "onset_of_direct_absorption_at_10_per_μm_eV": 3.86, "direct_absorption_at_589_nm_per_μm": 0, "efficiency_of_an_ideal_solar_cell_0.5_μm_thick_by_direct_absorption_percent": 1.9}, "ground_state": {"method": "r²SCAN", "program": "dft", "energy_above_hull_meV_per_atom": 0, "magnetic_order": "none"}, "notes_on_the_results": {"notes": ["Every transition is moved up by 1.23 eV, which makes the least direct gap 3.27 eV, as in HSE06. That is also its band gap.", "The transition across r²SCAN's least direct gap, at Γ, is weak: its Kane energy 2|p|²/m is 0.02 eV, as a mean over polarisations (0.07 along a, 0.00 along b and 0.00 along c). That is summed over the 2 transitions within about 0.03 eV of the lowest. The first transition at that point whose mean Kane energy is 1 eV or more lies 0.62 eV higher.", "Some polarisation reaches 1 per μm at 3.28 eV, and each has done so by 4.08 eV. But they don't all reach it at once until 4.32 eV. By axis, it is first reached at 3.28 eV along a, 4.08 eV along b and 3.33 eV along c.", "Up to 10 eV, the mean ε₂, smoothed, has 5 peaks, of which the lowest in energy and the most prominent are 1.6 at 3.9 eV, 3.9 at 5.5 eV, 2.6 at 7.3 eV and 2.3 at 9.0 eV."]}, "run_times": {"this_property": ["HSE06 single point with band energies (36 atoms, 30 k-points, bands at 6 k-points): 65 s on 32 vCPUs (AMD EPYC).", "r²SCAN single point with independent-particle optics, 2 runs (36 atoms, 36 k-points): 72 s (1 k-point for the optics, 71 empty bands) and 21 min (128 empty bands) on 4 vCPUs (AMD EPYC).", "Together these used 2.1 vCPU-hours."]}}